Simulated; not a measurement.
{"material": "amorphous SiO₂/largely crystalline HfO₂ with an oxide layer of 75% Sn and 25% Tc", "family": "dipole layers between amorphous silica and largely crystalline hafnia", "design": {"dopant": "Tc", "codopant": "Sn", "share": 75}, "added_cations_1e14_per_cm2": {"Sn": 5.44, "Tc": 1.81}, "method": "Learned potentials made this structure. NEP89 quenched the two films, and PET-MAD relaxed them, and then, with every mass set to 25 u, melted the middle of the stack at 5000 K, held it at 3200 K for 4.5 ps, cooled it to 1400 K in 9 ps and then to 100 K, and relaxed it. r²SCAN at 500 eV (PAW, Γ point, dipole correction) then relaxed it for up to 12 steps, towards 0.12 eV/Å. Atoms tagged 0 stayed where the potentials put them, and those tagged 2 moved as one body. The undoped stacks' and crystalline oxides' values were calculated beforehand in the DFT code, with the same PAW files. A threshold shift is the vacuum step of a blank, which is the same stack with a layer of HfO₂, less this stack's. In trials with Tc alone, no chain of bonds joined the silica to the hafnia in 8 of 11 cells. The shift of such a cell is that of two separate faces with the oxide between them, and not of a bonded gate stack.", "check_against_measurements": "This method missed its check: for six elements, differences between mean shifts were 0.32 V off, where 0.25 was allowed and predicting no change gives 0.44. That supports a large change's direction, and not its size. The other quantities are unchecked. No measured shift was compared for Sn. No measured shift was compared for Tc.", "limits": "There is no silicon channel, gate metal or fixed charge, and the layer was put at the interface by hand. The potentials have no explicit long-range electrostatics. PET-MAD's energies favour large dipoles more than r²SCAN's do, so it probably exaggerates differences between layers. The slab's free faces can set its gap. The melt's height is fixed by an assumed volume for each oxide, which the added thickness mostly repeats.", "note": "This is one small glass. Its step scatters from glass to glass by 0.6 to 1.2 V, depending on the layer, so only the mean of many is a prediction. A state's shares are as the DFT code divides it among the atoms, and another division would give other shares.", "zero_of_the_shifts": "The blank only adds HfO₂ to HfO₂, which should shift nothing, yet its vacuum step lies 0.26 ± 0.05 V from that of the stack with no layer, for an unknown cause. So the zero of these shifts is unsure by about that much, and those from the blank were mostly more negative than the measured ones.", "threshold_shift_of_all_cells_V": {"mean": 0.016, "standard_error": 0.079, "cells": 110, "mean_from_the_stack_with_no_layer": 0.303}, "r2SCAN": {"vacuum_step_hafnia_less_silica_eV": -1.187, "slab_gap_eV": 1.193, "highest_filled_state_shares": {"O": 0.95, "Si": 0.0, "Hf": 0.04, "Tc": 0.0, "Sn": 0.01}, "lowest_empty_state_shares": {"O": 0.49, "Si": 0.01, "Hf": 0.01, "Tc": 0.48, "Sn": 0.0}, "threshold_shift_V": -0.202, "largest_force_left_eV_per_angstrom": 0.059, "dopants": {"Sn": {"effective_coordination_number": 5.1, "oxygen_bond_angstrom": 2.036, "share_of_its_oxygens_on_Si": 0.19, "share_of_its_oxygens_on_Hf": 0.67}, "Tc": {"effective_coordination_number": 4.05, "oxygen_bond_angstrom": 1.736, "share_of_its_oxygens_on_Si": 0.12, "share_of_its_oxygens_on_Hf": 0.5}}, "Si_O_Si_bridges": 44, "oxygens_on_one_Si": 8, "O_O_bonds": 0}, "structure_from_the_learned_potentials": {"cell_angstrom": [10.5, 10.5, 30.0], "elements": "O O O Si O O Si Si O O O O O O Si O O Si Si O O O Si O O Si Si Si Si O O O Si Si O O O O O O O O O Si O Si O O O O O O Si Si Si O Si O Si O Si O O Si O Si Si O O O O O O O Hf O O O Hf O O O Hf O O O O Hf Hf Hf O Hf Hf Hf O Hf Hf O Hf O Hf Hf O O O Hf Hf O O O O O Hf O O O Hf O O O Hf Hf O Hf O Hf Hf O O O O O O O O O Hf O O O O O O O Tc Tc O Sn O O O O O O O O O Sn Sn O O O Sn O Sn Sn O O O O O", "tags": "001010111011001110000110000011110101011110001100110011000111111100001100212122211211121222112121112111212212211112122212222121111112221122221212111111111111111111111111111", "positions_angstrom": [[1.993, 1.491, 8.891], [4.124, 2.274, 7.494], [1.809, 8.339, 12.303], [9.264, 4.665, 5.97], [8.296, 8.893, 10.101], [5.684, 2.677, 5.463], [4.627, 10.221, 9.604], [4.358, 2.688, 10.897], [8.796, 0.95, 10.542], [8.797, 4.752, 7.525], [7.11, 8.056, 12.302], [0.933, 5.615, 9.538], [2.145, 7.383, 7.954], [10.11, 0.345, 8.647], [6.456, 5.104, 10.812], [9.636, 8.45, 12.762], [3.433, 3.447, 9.792], [0.971, 0.713, 7.884], [4.201, 2.12, 5.888], [4.209, 0.537, 5.526], [8.827, 8.846, 5.98], [3.508, 2.322, 12.217], [8.704, 10.302, 9.317], [0.707, 1.694, 6.601], [6.186, 9.282, 5.959], [2.077, 8.446, 6.722], [9.853, 7.606, 6.29], [4.667, 9.713, 6.347], [2.391, 1.616, 13.189], [4.156, 9.552, 12.781], [7.491, 5.012, 12.071], [6.719, 4.609, 9.276], [0.854, 7.152, 8.919], [8.097, 4.003, 13.25], [7.365, 2.613, 7.594], [5.348, 3.952, 11.284], [4.688, 10.034, 7.936], [3.252, 9.671, 10.324], [2.347, 4.902, 11.707], [0.482, 8.099, 10.202], [1.838, 0.442, 12.184], [10.065, 7.369, 7.916], [2.804, 2.816, 5.316], [7.881, 3.848, 8.511], [4.869, 1.294, 10.149], [9.273, 2.496, 10.948], [1.689, 9.894, 7.326], [1.978, 3.761, 7.592], [0.165, 6.169, 11.931], [6.306, 6.704, 10.422], [3.549, 8.567, 6.046], [7.71, 10.076, 7.983], [2.787, 9.616, 11.917], [0.796, 4.957, 11.022], [2.926, 2.761, 8.461], [8.186, 3.61, 5.297], [1.425, 3.113, 6.207], [5.803, 9.3, 10.219], [8.126, 8.373, 13.524], [7.374, 9.697, 14.153], [6.894, 8.225, 10.72], [0.219, 3.433, 11.145], [5.404, 1.458, 14.039], [0.327, 7.814, 11.832], [9.304, 6.249, 5.553], [7.235, 2.443, 5.971], [7.643, 9.903, 6.372], [7.726, 0.898, 5.681], [8.831, 3.321, 9.66], [4.2, 4.188, 13.817], [0.268, 4.088, 5.636], [0.856, 7.983, 5.738], [8.465, 4.914, 24.651], [10.216, 5.997, 16.608], [1.921, 3.161, 24.275], [4.213, 6.717, 12.889], [8.463, 1.414, 24.646], [0.45, 10.162, 22.889], [9.836, 8.411, 23.176], [1.501, 3.553, 19.607], [8.934, 0.948, 17.348], [0.448, 3.163, 22.887], [8.259, 3.001, 17.067], [7.163, 1.16, 20.266], [7.068, 5.056, 20.68], [3.172, 10.169, 22.691], [9.348, 6.723, 18.886], [1.922, 10.162, 24.277], [1.922, 6.66, 24.27], [7.172, 6.662, 24.278], [4.46, 1.405, 21.04], [3.194, 3.026, 20.614], [4.588, 8.414, 23.173], [3.493, 10.035, 20.431], [3.216, 8.414, 24.643], [8.311, 10.091, 20.605], [8.148, 6.68, 20.592], [9.624, 4.927, 20.951], [7.168, 3.161, 24.275], [3.375, 8.54, 18.828], [8.255, 3.443, 20.545], [0.327, 5.072, 18.558], [0.773, 1.413, 24.703], [7.183, 3.205, 18.812], [3.216, 4.911, 24.641], [9.836, 1.412, 23.175], [0.462, 8.245, 19.554], [6.025, 8.416, 24.703], [5.698, 3.161, 22.885], [3.48, 2.695, 16.312], [4.96, 10.427, 18.791], [9.647, 1.633, 21.005], [0.328, 4.724, 15.237], [3.174, 6.664, 22.687], [2.739, 0.766, 14.55], [5.7, 6.664, 22.888], [4.583, 1.411, 23.175], [0.775, 4.915, 24.701], [1.082, 1.068, 17.602], [8.424, 10.162, 22.692], [7.171, 10.162, 24.275], [9.834, 4.912, 23.176], [8.466, 8.412, 24.649], [3.734, 4.48, 17.559], [0.775, 8.409, 24.702], [3.346, 6.828, 20.344], [8.207, 6.798, 16.656], [0.764, 8.927, 17.6], [2.006, 5.805, 14.385], [8.169, 7.262, 14.713], [1.427, 6.405, 19.568], [8.422, 6.662, 22.693], [0.45, 6.661, 22.881], [6.024, 4.912, 24.7], [9.654, 8.315, 21.092], [1.923, 8.689, 20.744], [4.587, 4.912, 23.171], [6.022, 1.411, 24.702], [3.169, 3.158, 22.688], [3.214, 1.414, 24.651], [3.895, 4.91, 21.042], [8.42, 3.166, 22.691], [4.51, 8.366, 21.107], [5.702, 10.163, 22.882], [10.046, 10.11, 16.992], [3.219, 5.42, 13.195], [1.744, 4.649, 17.102], [5.382, 10.044, 14.26], [2.098, 1.094, 20.302], [10.277, 3.008, 16.081], [9.616, 3.296, 18.756], [9.415, 4.692, 13.908], [7.259, 8.483, 20.255], [5.124, 4.668, 16.236], [8.842, 8.89, 16.779], [1.494, 2.82, 13.957], [4.09, 6.086, 18.642], [5.838, 1.707, 18.831], [5.378, 2.922, 15.31], [0.114, 0.036, 15.444], [6.575, 7.531, 17.514], [6.422, 1.949, 16.805], [4.989, 8.634, 17.707], [7.168, 3.546, 14.49], [1.705, 1.883, 15.874], [0.429, 1.712, 19.431], [4.316, 3.031, 18.905], [8.55, 2.692, 12.367], [7.933, 4.869, 16.812], [9.927, 10.176, 19.265], [4.666, 9.246, 15.882]]}, "structure_after_r2SCAN": {"cell_angstrom": [10.5, 10.5, 30.0], "elements": "O O O Si O O Si Si O O O O O O Si O O Si Si O O O Si O O Si Si Si Si O O O Si Si O O O O O O O O O Si O Si O O O O O O Si Si Si O Si O Si O Si O O Si O Si Si O O O O O O O Hf O O O Hf O O O Hf O O O O Hf Hf Hf O Hf Hf Hf O Hf Hf O Hf O Hf Hf O O O Hf Hf O O O O O Hf O O O Hf O O O Hf Hf O Hf O Hf Hf O O O O O O O O O Hf O O O O O O O Tc Tc O Sn O O O O O O O O O Sn Sn O O O Sn O Sn Sn O O O O O", "tags": "001010111011001110000110000011110101011110001100110011000111111100001100212122211211121222112121112111212212211112122212222121111112221122221212111111111111111111111111111", "positions_angstrom": [[1.993, 1.491, 8.891], [4.124, 2.274, 7.494], [1.969, 8.429, 12.243], [9.264, 4.665, 5.97], [8.393, 8.918, 10.074], [5.684, 2.677, 5.463], [4.743, 10.27, 9.569], [4.553, 2.726, 10.768], [8.816, 0.99, 10.536], [8.797, 4.752, 7.525], [7.236, 8.104, 12.266], [0.908, 5.621, 9.506], [2.145, 7.383, 7.954], [10.11, 0.345, 8.647], [6.588, 5.168, 10.774], [9.793, 8.602, 12.645], [3.532, 3.458, 9.739], [0.971, 0.713, 7.884], [4.201, 2.12, 5.888], [4.209, 0.537, 5.526], [8.827, 8.846, 5.98], [3.781, 2.322, 12.098], [8.714, 10.336, 9.307], [0.707, 1.694, 6.601], [6.186, 9.282, 5.959], [2.077, 8.446, 6.722], [9.853, 7.606, 6.29], [4.667, 9.713, 6.347], [2.642, 1.733, 13.076], [4.324, 9.673, 12.728], [7.612, 5.041, 12.045], [6.748, 4.679, 9.224], [0.854, 7.152, 8.919], [8.357, 4.125, 13.229], [7.365, 2.613, 7.594], [5.46, 4.03, 11.204], [4.688, 10.034, 7.936], [3.365, 9.784, 10.302], [2.454, 4.897, 11.563], [0.575, 8.156, 10.16], [1.99, 0.526, 12.192], [10.065, 7.369, 7.916], [2.804, 2.816, 5.316], [7.881, 3.848, 8.511], [5.082, 1.35, 10.024], [9.33, 2.526, 10.945], [1.689, 9.894, 7.326], [1.978, 3.761, 7.592], [0.368, 6.265, 11.919], [6.454, 6.754, 10.382], [3.549, 8.567, 6.046], [7.71, 10.076, 7.983], [2.942, 9.714, 11.895], [0.859, 4.994, 10.997], [2.926, 2.761, 8.461], [8.186, 3.61, 5.297], [1.425, 3.113, 6.207], [5.902, 9.335, 10.189], [8.289, 8.56, 13.411], [7.559, 9.923, 13.94], [6.998, 8.271, 10.694], [0.274, 3.477, 11.089], [5.753, 1.684, 13.897], [0.486, 7.915, 11.784], [9.304, 6.249, 5.553], [7.235, 2.443, 5.971], [7.643, 9.903, 6.372], [7.726, 0.898, 5.681], [8.805, 3.352, 9.691], [4.484, 4.358, 13.615], [0.268, 4.088, 5.636], [0.856, 7.983, 5.738], [9.114, 5.364, 24.259], [10.616, 6.464, 16.298], [2.57, 3.611, 23.883], [4.449, 6.76, 12.382], [9.111, 1.864, 24.255], [1.098, 10.612, 22.498], [10.484, 8.861, 22.784], [1.969, 3.991, 19.256], [9.312, 1.39, 17.112], [1.096, 3.613, 22.496], [8.545, 3.358, 16.766], [7.691, 1.52, 19.985], [7.632, 5.503, 20.361], [3.821, 10.619, 22.3], [9.842, 7.246, 18.523], [2.57, 10.612, 23.885], [2.57, 7.11, 23.879], [7.821, 7.111, 23.887], [5.027, 1.875, 20.597], [3.654, 3.473, 20.243], [5.236, 8.864, 22.782], [3.916, 10.457, 20.114], [3.864, 8.864, 24.251], [8.885, 10.492, 20.251], [8.701, 7.15, 20.251], [10.2, 5.377, 20.494], [7.817, 3.611, 23.884], [3.471, 9.063, 18.55], [8.753, 3.87, 20.182], [0.694, 5.521, 18.282], [1.421, 1.862, 24.311], [7.556, 3.539, 18.562], [3.864, 5.361, 24.25], [10.484, 1.862, 22.784], [1.128, 8.712, 19.159], [6.673, 8.865, 24.312], [6.346, 3.61, 22.494], [3.744, 3.162, 16.072], [5.348, 10.702, 18.519], [10.198, 2.023, 20.657], [0.657, 5.147, 15.015], [3.823, 7.113, 22.296], [3.11, 1.042, 14.481], [6.349, 7.113, 22.497], [5.232, 1.861, 22.784], [1.423, 5.364, 24.309], [1.531, 1.416, 17.353], [9.072, 10.612, 22.3], [7.819, 10.612, 23.884], [10.482, 5.362, 22.784], [9.114, 8.862, 24.257], [4.127, 4.983, 17.29], [1.423, 8.859, 24.31], [3.766, 7.294, 20.091], [8.594, 7.214, 16.561], [1.127, 9.289, 17.142], [2.376, 6.076, 14.104], [8.39, 7.488, 14.605], [1.914, 6.817, 19.22], [9.071, 7.112, 22.301], [1.099, 7.111, 22.49], [6.672, 5.362, 24.308], [10.263, 8.754, 20.695], [2.412, 9.036, 20.631], [5.235, 5.362, 22.78], [6.67, 1.861, 24.31], [3.817, 3.607, 22.297], [3.863, 1.863, 24.26], [4.356, 5.369, 20.579], [9.068, 3.615, 22.3], [5.038, 8.787, 20.679], [6.35, 10.613, 22.491], [10.39, 10.511, 16.692], [3.485, 5.509, 12.899], [2.151, 5.15, 16.827], [5.58, 10.273, 14.148], [2.575, 1.552, 20.009], [10.7, 3.446, 15.892], [10.044, 3.692, 18.452], [9.68, 4.882, 13.743], [7.786, 8.913, 20.053], [5.491, 4.998, 15.949], [9.162, 9.346, 16.396], [1.78, 3.01, 13.697], [4.573, 6.796, 18.184], [6.216, 2.016, 18.69], [5.636, 3.128, 15.198], [0.448, 0.578, 15.173], [7.015, 7.982, 17.453], [6.701, 2.215, 16.665], [5.225, 8.775, 17.537], [7.584, 3.687, 14.6], [2.001, 2.283, 15.648], [0.911, 2.173, 19.081], [4.748, 3.488, 18.546], [8.691, 2.75, 12.396], [8.416, 5.279, 16.761], [10.461, 10.565, 18.865], [4.94, 9.261, 15.666]]}, "run_times": ["melt and quench of 2 cells with the learned potential PET-MAD, 64 runs (171 atoms): 4,347 to 7,940 s each on 4 vCPUs (AMD EPYC).", "r²SCAN relaxation, 126 runs (171 atoms): 133 to 1,594 s each on 16 vCPUs (AMD EPYC, Intel Xeon).", "HSE06 single point, 4 runs (171 atoms): 742 to 1,314 s each on 16 vCPUs (AMD EPYC)."]}